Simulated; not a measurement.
{"formula": "Li4TbDy3Te8", "space_group": "R-3m", "property": "refractive index and optical absorption", "method": {"name": "r²SCAN+rVV10 by independent particles, moved to HSE06's gap, without excitons, local fields, phonons or spin–orbit coupling", "program": "our DFT code", "known_error": "We have no test with 4f electrons held in the core, and in our tests on 54 other crystals with direct gaps over 1.2 eV, it missed the refractive index measured below the gap by 3% on average."}, "notes": ["If p, d or f levels of Te form a band edge, spin–orbit coupling mixes them, which can brighten a weak or forbidden transition, though not one that parity forbids. The 4f electrons of Tb and Dy are held in the core, so every transition from or to them is missing, and the real crystal can absorb light below these onsets.", "Spin–orbit coupling, which is left out, narrows the band gap by an estimated 0.29 eV, and may move the onsets by as much.", "The onsets share the error of HSE06's gap. In our tests on six semiconductors with 4f electrons in the core, HSE06's gap was narrower than the measured one, mostly an edge of absorption, by 0.35 eV on average and by up to 0.6.", "The remaining notes are on the crystal's structure and ground state.", "Tb and Dy are calculated as trivalent, with their 4f electrons held in the core, so those moments and levels are left out. Their PAW files are pslibrary's, regenerated with an added f projector that was set by agreement with VASP.", "The gap in r²SCAN+rVV10 is typically 20 to 30% too narrow, by our tests.", "With spin–orbit coupling a gap in r²SCAN+rVV10 is usually too narrow, so it needn't be nearer the real one than the gap without.", "The ground state's values with spin–orbit coupling are our DFT code's without it, plus the changes that VASP finds in r²SCAN, since our DFT code can't add it with our PAW files that hold 4f electrons in the core."], "caution": "The crystal's structure or ground state is in some doubt; see the notes after the results.", "values": {"refractive_index_at_long_wavelengths": 2.78, "electronic_permittivity": 7.73, "refractive_index_at_589_nm": 3.18, "refractive_index_at_589_nm_by_polarisation": {"across c": 3.27, "along c": 3.0}, "birefringence_at_long_wavelengths": 0.135, "birefringence_at_589_nm": 0.271, "abbe_number": null, "onset_of_direct_absorption_at_1_per_μm_eV": 2.77, "onset_above_band_gap_eV": 1.25, "onset_of_direct_absorption_at_10_per_μm_eV": 2.85, "direct_absorption_at_589_nm_per_μm": 0, "efficiency_of_an_ideal_solar_cell_0.5_μm_thick_by_direct_absorption_percent": 3.7}, "structure": {"cell": {"a": 8.637, "c": 21.048}, "sites": [["Li", "3a", 0, 0, 0], ["Li", "9e", 0.5, 0, 0], ["Tb", "3b", 0, 0, 0.5], ["Dy", "9d", 0.5, 0, 0.5], ["Te", "6c", 0, 0, 0.2515], ["Te", "18h", 0.1662, 0.8338, 0.0817]], "relaxed_in": "r²SCAN+rVV10", "starting_structure": "a calculated one from the Alexandria database"}, "ground_state": {"method": "r²SCAN+rVV10", "program": "our DFT code", "energy_above_hull_meV_per_atom": 0, "magnetic_order_without_4f_moments": "none"}, "notes_on_the_results": {"notes": ["Every transition is moved up by 0.32 eV, which makes the least direct gap 1.52 eV, as in HSE06. That is also its band gap. The calculated cell is nearly 4 copies of a smaller one, whose bands it folds together, so the least direct gap here may be an indirect gap of that smaller cell.", "The transition across r²SCAN+rVV10's least direct gap, at Γ in this cell's folded zone, is forbidden or nearly so: its Kane energy 2|p|²/m is under 0.01 eV. The first transition at that point whose mean Kane energy is 1 eV or more lies 1.27 eV higher.", "Direct absorption that is under 1 per μm, but can still matter in a thick piece, begins at the least direct gap of 1.52 eV.", "The polarisations' onsets lie close together: their spread, from where one reaches 1 per μm to where all do, is 0.03 eV.", "Up to 9 eV, the mean ε₂, smoothed by 0.1 eV, has peaks of 18 at 3.1 eV and 13 at 5.7 eV.", "The mean index rises by 0.5453 from 656 to 486 nm, for an Abbe number of 4.0, which doesn't count, since the crystal absorbs at or near those wavelengths.", "Sunlight (AM1.5G) offers 28.4 mA/cm² above the band gap of 1.52 eV, of which a film 500 nm thick on a mirror, with no reflection at its front, absorbs 3.5. With only the radiative loss of a perfect absorber with that gap, a film's efficiency would be 3.7%.", "The remaining notes are on the crystal's structure and ground state.", "The ground state's band edges weren't searched for again with spin–orbit coupling, so its gap with that may be too wide."]}, "run_times": {"this_property": ["Our DFT code, HSE06 single point (16 atoms, 50 k-points): 2.5 min on 16 vCPUs (Intel Xeon).", "Our DFT code, r²SCAN+rVV10 single point with independent-particle optics (16 atoms, 50 k-points, 193 bands, k·p interpolation between the k-points): 3.0 min on 4 vCPUs (Intel Xeon).", "Our DFT code, r²SCAN+rVV10 single point with independent-particle optics (16 atoms, 50 k-points, 1 k-point for the optics, 45 empty bands): 59 s on 4 vCPUs (Intel Xeon).", "Together these used 57 vCPU-minutes."]}}